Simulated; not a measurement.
{"formula": "Mn3CAs", "space_group": "Cmcm", "property": "plasma frequency and Fermi velocity", "method": {"name": "r²SCAN", "program": "The DFT code and BoltzTraP2 26.3.1", "known_error": "In our tests on 28 metals, its plasma frequencies missed the measured ones by 13% in the median and were mostly too high, most of all in the magnets Fe and FeSn, at 1.7 and 2.6 times the measured."}, "notes": ["BoltzTraP2 interpolated the bands from 707 irreducible k-points. The sums over the Fermi surface are at 300 K, without spin–orbit coupling. The plasma frequency is Drude's, unscreened. All electrons are taken to have one mean free path λ, which isn't calculated. Correlations that make electrons heavier are left out.", "These are the figures of the magnetic order that is given, and can change much with that order.", "The remaining notes are on the crystal's structure and ground state.", "r²SCAN can give a metal moments that are too large, or that the real one lacks, and can choose the wrong order."], "values": {"plasma_frequency_eV": 2.48, "rms_fermi_velocity_1e5_m_per_s": 2.85, "resistivity_times_mean_free_path_1e-16_ohm_m2": 24.3, "lowest_plasma_frequency_eV": 1.88, "highest_plasma_frequency_eV": 2.96, "resistivity_times_mean_free_path_along_best_axis_1e-16_ohm_m2": 18.1, "resistivity_times_mean_free_path_along_worst_axis_1e-16_ohm_m2": 36.7}, "structure": {"cell": {"a": 3.133, "b": 10.38, "c": 7.592}, "sites": [["Mn", "4c", 0, 0.0488, 0.25], ["Mn", "8f", 0, 0.375, 0.0494], ["C", "4a", 0, 0, 0], ["As", "4c", 0, 0.7472, 0.25]], "relaxed_in": "r²SCAN", "starting_structure": "a calculated one from the Open Quantum Materials Database"}, "ground_state": {"method": "r²SCAN", "program": "dft", "energy_above_hull_meV_per_atom": 61, "magnetic_order": "antiferromagnetic"}, "notes_on_the_results": {"notes": ["The plasma frequency is 2.96 eV along b, 2.47 along a and 1.88 along c, with a root mean square of 2.48. On their own k-mesh, these sums have 0.36 states per eV and atom at the Fermi level.", "The resistivity times λ is 18.1 × 10⁻¹⁶ Ω m² along b, 24.2 along a and 36.7 along c, with a harmonic mean of 24.3."]}, "run_times": {"this_property": ["r²SCAN single point with band energies, 5 runs (10 atoms, 800 k-points, spin-polarised): from 29 s (bands at 120 k-points) to 51 s (bands at 707 k-points) on 16 vCPUs (AMD EPYC), summing to 3.4 min.", "BoltzTraP2, band interpolation and Boltzmann transport, 3 runs (10 atoms, 12 bands): from 5 s (120 irreducible k-points) to 7 s (707 irreducible k-points) on 4 vCPUs (AMD EPYC), summing to 18 s.", "Together these used 56 vCPU-minutes."]}}